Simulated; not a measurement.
{"formula": "Gd3Os2O10", "space_group": "P-1", "property": "Mössbauer parameters", "of": {"nucleus": "189Os"}, "method": {"name": "r²SCAN", "program": "dft", "known_error": "These runs use the DFT code's usual PAW data, as the ground state did."}, "notes": ["The parameters are for atoms at rest. Velocities are for the γ ray of 36.2 keV. The coupling is eQVzz, for the ground level's tabulated quadrupole moment Q of +860 mb (Stone, IAEA, INDC(NDS)-0833, 2021).", "The hyperfine field rests on the calculated magnetic order, leaves out its orbital and dipolar parts, which can be as large, and isn't given as a value. It has hardly been tested at this nucleus, and may be several times off.", "The isomer shift is against a source of ¹⁸⁹Ir, from the density at the nucleus by a straight line that is fitted to the measured shifts of 5 sites. So few sites, none of them in an alloy, make the known error itself unsure, and three of them are complex ions, which we calculated in salts of our own choice. We haven't compared this nucleus's calculated couplings with measured ones.", "Spin–orbit coupling is left out, which can move the gradients at and beside Gd and Os. In our tests it moved some heavy elements' by next to nothing, and Bi's in Bi₂Se₃ by over half.", "The gradients are those of the magnetic state, whose order, uneven filling of the orbitals or slight distortion can give a site a gradient or an asymmetry that the structure's symmetry forbids.", "The gradient at Os depends on how its open d shell is filled, which spin–orbit coupling, left out here, can change. In our tests on four salts of Fe with nearly degenerate d orbitals, the splittings were mostly 1.6 to 3 times too large.", "The remaining notes are on the crystal's structure and ground state.", "Without a U, r²SCAN can turn an insulating oxide or halide with moments into a metal.", "The magnetic orders were compared without spin–orbit coupling, which is strong on Os, and can change which is lowest.", "r²SCAN can give a metal moments that are too large, or that the real one lacks, and can choose the wrong order."], "caution": "The crystal's structure or ground state is in some doubt; see the notes after the results.", "structure": {"cell": {"a": 5.364, "b": 5.368, "c": 7.062, "alpha": 72.32, "beta": 71.58, "gamma": 89.02}, "sites": [["Gd", "1a", 0, 0, 0], ["Gd", "2i", 0.2571, 0.7504, 0.518], ["Os", "2i", 0.3631, 0.3679, 0.1736], ["O", "2i", 0.075, 0.571, 0.1864], ["O", "2i", 0.1087, 0.0629, 0.2846], ["O", "2i", 0.3104, 0.3517, 0.4632], ["O", "2i", 0.3755, 0.8691, 0.7719], ["O", "2i", 0.3903, 0.3134, 0.9063]], "relaxed_in": "r²SCAN", "starting_structure": "a guess, made by putting other elements into another crystal's structure, and relaxing or resizing it with learned potentials"}, "values": {"sites": {"Os": {"isomer_shift_mm_per_s": -0.84, "quadrupole_coupling_mm_per_s": -12.44, "Vzz_1e21_V_per_m2": -17.5, "asymmetry": 0.64, "Vzz_axis": "towards a neighbouring O", "contact_hyperfine_field_T": null}}}, "ground_state": {"method": "r²SCAN", "program": "dft", "energy_above_hull_meV_per_atom": 18, "magnetic_order": "antiferromagnetic", "kind_of_order_is_decided_in_this_method": false}, "notes_on_the_results": {"notes": ["At Os the calculation gives a contact hyperfine field of size 37.8 T.", "By Löwdin's projections in the DFT code, Os's d orbitals hold 5.73 electrons, and dxy + dx²−y² − (dxz + dyz)/2 − dz² is +0.03, with z along the axis of Vzz. These counts move charge from anions to cations, so they compare only between sites with like neighbours, and to about 0.03 electron. A positive imbalance makes Vzz more positive, but uneven p orbitals, which aren't counted, often outweigh it.", "The remaining notes are on the crystal's structure and ground state.", "The crystal's relaxation began in space group C2/m with 15 atoms in the primitive cell, and didn't keep that symmetry.", "The magnetic order is undecided, since the lowest states are too close to rank with confidence.", "The ground state's Fermi level lies about 0.3 eV below a gap of about 0.3 eV, with 2 holes between them for every 30 atoms."]}, "run_times": {"this_property": ["r²SCAN single point with electric field gradients (30 atoms, 280 k-points, spin-polarised): 6.4 min on 16 vCPUs (Intel Xeon).", "r²SCAN single point with electric field gradients on a coarser k-mesh as a check (30 atoms, 160 k-points, spin-polarised): 3.1 min on 16 vCPUs (Intel Xeon).", "r²SCAN single point (30 atoms, 288 k-points, spin-polarised): 5.0 min on 16 vCPUs (AMD EPYC).", "Together these used 3.9 vCPU-hours."]}}